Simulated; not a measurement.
{"formula": "LiBeN", "space_group": "P2_1/c", "property": "effective masses", "method": {"name": "r²SCAN without spin–orbit coupling or phonons, as the bare bands' conductivity masses, averaged over each edge's carriers at 300 K", "program": "The DFT code and BoltzTraP2 26.3.1", "known_error": "In our tests against HSE06 with spin–orbit coupling, r²SCAN's mean masses were 8% off for the electrons of 12 semiconductors and 13% off for the holes of nine, which were mostly too light."}, "notes": ["A carrier's mass is the harmonic mean over directions.", "The distance to the next band is the least at one k-point, among the states within 0.1 eV of the edge.", "Coordinates of k are in the reciprocal axes of the conventional cell.", "The remaining notes are on the crystal's structure and ground state.", "The gap in r²SCAN is typically 20 to 30% too narrow, by our tests."], "caution": "The crystal's structure or ground state is in some doubt; see the notes after the results.", "values": {"electron_mass_mₑ": 0.58, "electron_masses_by_direction_mₑ": {"at 4° from c": 0.4, "at 4° from the normal to the bc plane": 0.68, "along b": 0.85}, "electron_density_of_states_mass_mₑ": 0.61, "effective_density_of_conduction_states_at_300_K_per_cm3": 1.2e+19, "conduction_bottom_at": "Γ", "distance_to_the_next_conduction_band_eV": 0.46, "hole_mass_mₑ": 2.3, "hole_masses_by_direction_mₑ": {"at 15° from c": 1.1, "at 15° from the normal to the bc plane": 4.6, "along b": 4.6}, "hole_density_of_states_mass_mₑ": 4.5, "effective_density_of_valence_states_at_300_K_per_cm3": 2.4e+20, "valence_top_at": "near k = (0.49, 0.11, −0.01)", "distance_to_the_next_valence_band_eV": 0.31}, "structure": {"cell": {"a": 4.518, "b": 4.722, "c": 5.777, "beta": 125.09}, "sites": [["Li", "4e", 0.1763, 0.042, 0.4119], ["Be", "4e", 0.4189, 0.6073, 0.6071], ["N", "4e", 0.3482, 0.6958, 0.3001]], "relaxed_in": "r²SCAN", "starting_structure": "a measured one from the Crystallography Open Database"}, "ground_state": {"method": "r²SCAN", "program": "dft", "energy_above_hull_meV_per_atom": 0, "magnetic_order": "none"}, "notes_on_the_results": {"notes": ["The remaining notes are on the crystal's structure and ground state.", "Only estimates put some other structures of this formula higher, so one may still be lower. They rest partly on a stored DFT result in the DFT code's r²SCAN+rVV10, shifted by a fit to the scale of the DFT code's r²SCAN, and partly on structures that a learned potential relaxed, and DFT didn't."]}, "run_times": {"this_property": ["r²SCAN single point with band energies, 2 runs (12 atoms, 90 k-points): 4 s (bands at 1 k-point) and 9 s (bands at 148 k-points) on 4 vCPUs (AMD EPYC).", "r²SCAN single point with band energies, 4 runs (12 atoms, 90 k-points): from 4 s to 5 s (both of those: bands at 320 k-points) on 16 vCPUs (AMD EPYC), summing to 19 s.", "BoltzTraP2, band interpolation and Boltzmann transport (12 atoms, 5 bands, 670 irreducible k-points): 10 s on 4 vCPUs (Intel Xeon).", "Together these used 6.6 vCPU-minutes."]}}